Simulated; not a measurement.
{"step": "Si• + HF → Si–F + H", "site": "a dangling bond on Si, backed by three C", "place": "0.6 Å into the 4H-SiC from interface 1, the Si face, (0001), of 4H-SiC under SiO₂", "stack": "SiO₂ on the polar faces of 4H-SiC (model 3)", "series": ["a molecule that passivates one dangling bond and frees an H atom (at H183, a dangling bond on Si, backed by three C) in a stack of SiO₂ on the polar faces of 4H-SiC (model 3), by the molecule"], "model": "The clean cell has 280 atoms and is 11.1 × 11.1 Å in the plane. It repeats 15 Å of 4H-SiC and 12 Å of amorphous SiO₂, with no vacuum. In the plane the 4H-SiC has r²SCAN's lattice constant (a = 3.078 Å). The film is one small, fully bonded network of about 2.2 g/cm³, which stands in for the glass. Interface 1 has 11 Si–O bonds to the film, with one C adatom on a hollow between three Si (the H3 site). Interface 2 has six C–Si and three C–O bonds to the film. The cell is one of 48 networks that were annealed by switching bonds under a model of springs, with eight H atoms on chosen sorts of site. The learned potential PET-MAD relaxed the lowest, and r²SCAN chose among eight for a low energy, a clean gap, a small field in the channel and a usual density. The cell was aged until 47 anneals and pushes with PET-MAD proposed nothing that r²SCAN put 0.01 eV lower. r²SCAN then relaxed its atoms and its period. A real interface has many local structures, and this is only one.", "method": "Plane-wave PAW DFT in our DFT code, with waves that fade out about a cutoff of 510 eV and end at 561, the one k-point (¼, ¼, ¼) and 0.01 eV of Gaussian smearing. A model of springs sketched routes for this step, with its possible partners and the sides from which they meet. A learned potential followed those, and proposed 3 routes. The meta-GGA r²SCAN took a single point at each one's top, and relaxed the ends of each, with all atoms free in a fixed lattice. It ran a climbing-image nudged elastic band of five inner images on 3 of them, and the one with about the lowest top is given, with a preference for the named bonds and for low ends. The screened hybrid HSE06 then relaxed that route's ends and band again. The values in the double range-separated hybrid HISS and the long-range corrected hybrid LC-ωPBE are single points on HSE06's structures. The values in r²SCAN+rVV10 and the GGA RPBE are single points on r²SCAN's structures. The periodic images of each stage's fitted dipole are removed by this study's own model of layered dielectrics. Every functional's start, top and end were solved with a search for lower electronic states. This is one step at one site of one model, and another mechanism can be lower. The energies have no vibrations, tunnelling or temperature.", "known_errors": "Against 10 measured activation energies of H₂'s reaction with dangling bonds and of the H's loss, with zero-point terms, HSE06 was 0.35 eV off on average (16% of their size). That missed our marks, but beat predicting no change between like cases. The others' mean misses were: HISS 0.36 eV (17%), r²SCAN 0.39 eV (18%). At the Si and Ge of a channel, its barriers counted from H₂ in the gas were on average 0.33 eV too low (21%), and its energies to free an H atom 0.48 eV too high (18%). Some of the measured barriers count from H₂ dissolved in the oxide, which could move that first error by 0.1 eV (6%) either way. Those are all in Si, SiGe, SiC or SiO₂, and no other material's, passivant's or step's energy was checked. In 162 cases drawn at random, a wider search from another seed found a top over 0.1 eV lower in r²SCAN for 11, by up to 1.05 eV (65% of its barrier). In 124 cases, VASP's r²SCAN barrier on the same structures differed by 0.01 eV on average (0.9%). A site alone was relaxed once from the clean stack's structure, with no search for lower forms. ", "notes": ["In HSE06 and r²SCAN the H that is given off ends bonded to Si176, and not as a free atom."], "conventions": "The reaction energy is the end's less the start's. Each is this route's own local minimum, with the reactants or the products side by side, and their lowest form can lie well under it. Atoms keep their numbers in the clean stack, but for added ones and the site's own H, which follow those, and z runs across the layers. Each near atom is given in one periodic image, so a bond may cross the cell's edge. An IAO charge is an atom's charge in our DFT code's intrinsic atomic orbitals.", "bonds_in_HSE06": {"broken": ["Si176–C181", "F281–H282"], "formed": ["Si176–H282", "Si179–F281"]}, "barrier_eV": {"HSE06": 1.19, "HISS": 1.28, "LC-ωPBE": 1.13, "r²SCAN": 1.04, "r²SCAN+rVV10": 1.02, "RPBE": 1.11}, "reverse_barrier_eV": {"HSE06": 3.76, "HISS": 4.17, "LC-ωPBE": 4.09, "r²SCAN": 3.74, "r²SCAN+rVV10": 3.71, "RPBE": 3.32}, "reaction_energy_eV": {"HSE06": -2.57, "HISS": -2.89, "LC-ωPBE": -2.96, "r²SCAN": -2.7, "r²SCAN+rVV10": -2.68, "RPBE": -2.22}, "eV over the neutral dangling bond alone and HF in the gas": {"start": {"HSE06": -0.11, "HISS": -0.14, "LC-ωPBE": -0.09, "r²SCAN": -0.27, "r²SCAN+rVV10": -0.42, "RPBE": 0.11}, "top": {"HSE06": 1.08, "HISS": 1.14, "LC-ωPBE": 1.04, "r²SCAN": 0.77, "r²SCAN+rVV10": 0.61, "RPBE": 1.22}, "end": {"HSE06": -2.68, "HISS": -3.03, "LC-ωPBE": -3.04, "r²SCAN": -2.97, "r²SCAN+rVV10": -3.1, "RPBE": -2.11}}, "eV over the neutral passivated site alone and a free H atom": {"start": {"HSE06": 0.41, "HISS": 0.51, "LC-ωPBE": 0.59, "r²SCAN": 0.38, "r²SCAN+rVV10": 0.31, "RPBE": 0.35}, "top": {"HSE06": 1.6, "HISS": 1.79, "LC-ωPBE": 1.72, "r²SCAN": 1.41, "r²SCAN+rVV10": 1.34, "RPBE": 1.46}, "end": {"HSE06": -2.16, "HISS": -2.38, "LC-ωPBE": -2.37, "r²SCAN": -2.32, "r²SCAN+rVV10": -2.37, "RPBE": -1.86}}, "reaction_energy_between_the_separated_parts_eV": {"HSE06": -0.52, "HISS": -0.65, "LC-ωPBE": -0.67, "r²SCAN": -0.64, "r²SCAN+rVV10": -0.73, "RPBE": -0.24}, "agreement_of_the_functionals": {"spread_of_the_barrier": "0.26 eV, or 22% of HSE06's barrier", "all_give_the_reaction_energy_one_sign": true}, "paths": {"HSE06": {"distance_along_it_angstrom": [0.0, 1.05, 2.45, 3.61, 4.68, 5.8, 6.9], "uncorrected_energy_eV": [0.0, 0.06, 0.18, 1.19, 0.3, -1.04, -2.58], "lengths_angstrom": {"Si176–C181": [1.99, 1.99, 1.99, 2.0, 1.99, 2.18, 2.81], "Si176–H282": [3.99, 4.19, 4.01, 3.39, 2.74, 1.79, 1.47], "Si179–F281": [3.41, 3.46, 2.96, 2.07, 1.63, 1.61, 1.6], "F281–H282": [0.93, 0.93, 0.95, 1.3, 1.97, 2.41, 2.97]}}, "r²SCAN": {"distance_along_it_angstrom": [0.0, 0.98, 2.26, 3.73, 4.68, 5.84, 7.0], "uncorrected_energy_eV": [0.0, 0.06, 0.09, 1.04, 0.29, -1.11, -2.7], "lengths_angstrom": {"Si176–C181": [2.0, 2.0, 2.0, 2.0, 2.0, 2.17, 2.82], "Si176–H282": [3.97, 4.17, 4.14, 3.4, 2.76, 1.78, 1.47], "Si179–F281": [3.45, 3.51, 3.12, 2.11, 1.65, 1.61, 1.6], "F281–H282": [0.94, 0.93, 0.95, 1.31, 1.94, 2.37, 2.95]}}}, "hydrogen's_vibrations_in_r²SCAN": {"moving_atoms_with_all_others_held": ["H282"], "harmonic_modes_per_cm": {"start": [564, 640, 3585], "top": [153, 378, 1397], "end": [792, 825, 2222]}, "note": "The top's unstable mode needs atoms that are held here, so it isn't among these, and the top's zero-point term keeps a mode too many.", "zero_point_energy_to_add_eV": {"barrier": {"H": -0.177, "D": -0.125}, "reverse_barrier": {"H": -0.118, "D": -0.084}, "reaction_energy": {"H": -0.059, "D": -0.042}}}, "rates": {"about": "Estimates as (kT/h) exp(−barrier/kT), with any zero-point term above, and with no entropy or tunnelling. They are for atoms that already lie as at that end, so the supply of a reactant isn't in them. A barrier under 0.15 eV has none, nor has a path with no top between its ends, or an end that is held or that lies over a dip. The isotope ratio is from the harmonic partition functions of the modes above. An error of 0.1 eV is a factor of 18 at 125 °C, and of 6 at 400 °C.", "forward at 125 °C": {"log10_per_second": {"HSE06": 0.1, "HISS": -1.0, "LC-ωPBE": 0.9, "r²SCAN": 2.0, "r²SCAN+rVV10": 2.2, "RPBE": 1.1}, "spread_in_decades": 3.2, "rate_over_that_with_D_for_every_moving_H": 3.6}, "forward at 400 °C": {"log10_per_second": {"HSE06": 5.6, "HISS": 4.9, "LC-ωPBE": 6.0, "r²SCAN": 6.7, "r²SCAN+rVV10": 6.8, "RPBE": 6.2}, "spread_in_decades": 1.9, "rate_over_that_with_D_for_every_moving_H": 1.9}, "reverse at 125 °C": {"log10_per_second": {"HSE06": -33.2, "HISS": -38.4, "LC-ωPBE": -37.4, "r²SCAN": -32.9, "r²SCAN+rVV10": -32.5, "RPBE": -27.6}, "spread_in_decades": 10.8, "rate_over_that_with_D_for_every_moving_H": 2.0}, "reverse at 400 °C": {"log10_per_second": {"HSE06": -14.1, "HISS": -17.2, "LC-ωPBE": -16.6, "r²SCAN": -14.0, "r²SCAN+rVV10": -13.7, "RPBE": -10.8}, "spread_in_decades": 6.4, "rate_over_that_with_D_for_every_moving_H": 1.4}}, "electrons_in_HSE06": {"gap of 4H-SiC, eV": 3.13, "start": {"iao_charges": {"F281": -0.51, "H282": 0.46, "Si179": 0.73}, "hirshfeld_spins": {"Si179": 0.57}, "localised orbitals over the valence edge of 4H-SiC": [{"eV": 1.02, "spin": "up", "filling": 1.0, "largest_shares": {"Si179": 0.48, "C165": 0.07}}, {"eV": 3.27, "spin": "down", "filling": 0.0, "largest_shares": {"Si179": 0.36}}]}, "top": {"iao_charges": {"F281": -0.48, "H282": 0.17, "Si179": 1.03}, "hirshfeld_spins": {"F281": 0.33, "H282": 0.23, "Si179": 0.22, "C163": 0.08}, "localised orbitals over the valence edge of 4H-SiC": [{"eV": 0.12, "spin": "up", "filling": 1.0, "largest_shares": {"H282": 0.32, "F281": 0.21, "C163": 0.13, "Si179": 0.09}}, {"eV": 2.91, "spin": "down", "filling": 0.0, "largest_shares": {"H282": 0.28, "F281": 0.23, "Si179": 0.15, "C163": 0.07}}]}, "end": {"iao_charges": {"F281": -0.53, "H282": -0.1, "Si179": 1.35}, "hirshfeld_spins": {"C181": 0.64}, "localised orbitals over the valence edge of 4H-SiC": [{"eV": 0.05, "spin": "up", "filling": 1.0, "largest_shares": {"C181": 0.51}}, {"eV": 2.99, "spin": "down", "filling": 0.0, "largest_shares": {"C181": 0.39, "Si175": 0.07, "Si170": 0.07}}]}}, "ends_in_HSE06": {"start": [{"atom": "F281", "bonds_angstrom": {"H282": 0.934}}, {"atom": "H282", "bonds_angstrom": {"F281": 0.934}}, {"atom": "Si179", "bonds_angstrom": {"C153": 1.886, "C163": 1.901, "C165": 1.908}, "bond_angles_degrees": [109.4, 110.9, 114.1]}], "end": [{"atom": "F281", "bonds_angstrom": {"Si179": 1.599}}, {"atom": "H282", "bonds_angstrom": {"Si176": 1.474}}, {"atom": "Si179", "bonds_angstrom": {"F281": 1.599, "C163": 1.871, "C153": 1.873, "C165": 1.876}, "bond_angles_degrees": [106.8, 107.2, 109.5, 109.6, 111.6, 112.0]}]}, "near_atoms_in_HSE06_angstrom": {"start": {"H282": [-1.06, 0.52, 0.96], "F281": [-0.42, 0.53, 1.64], "Si179": [0.5, 0.06, -1.62], "O260": [-2.5, 0.63, -0.11], "C163": [-1.21, -0.52, -2.23], "C165": [0.93, 1.85, -2.12], "O271": [0.98, -2.79, -0.07], "C153": [1.82, -1.14, -2.21], "Si177": [-2.48, 0.73, -1.75], "O221": [-0.78, 3.07, 0.03], "O273": [0.11, -2.19, 2.47], "Si176": [-1.69, -2.36, -1.72], "Si180": [-0.45, 3.05, -1.6], "Si178": [1.29, -2.86, -1.7], "Si171": [3.53, -0.62, -1.55], "Si208": [-3.69, 1.13, 0.9], "O227": [1.31, 0.0, 3.87], "O279": [-2.95, 2.34, 1.67], "Si209": [0.41, -1.36, 3.86], "Si203": [-2.13, 3.5, 0.86], "C160": [-0.31, -3.37, -2.46], "Si148": [-1.2, -0.47, -4.16], "C181": [-2.06, -3.89, -0.5], "H182": [-2.06, -3.9, 0.58], "Si150": [0.93, 1.81, -4.08], "Si138": [1.79, -1.15, -4.13], "O254": [-4.36, -1.68, -0.12], "C158": [-3.37, -2.63, -2.48]}, "top, those over 0.1 Å from the start": {"H282": [0.0, 0.0, 0.0], "F281": [1.22, 0.33, 0.31]}, "end, those over 0.1 Å from the start": {"H282": [-1.62, -2.06, -0.25], "F281": [0.45, 0.05, -0.06], "C163": [-1.16, -0.41, -2.35], "Si176": [-1.63, -2.13, -1.72], "C160": [-0.37, -3.36, -2.36], "C181": [-2.22, -4.51, -0.35], "H182": [-2.17, -4.29, 0.71], "C158": [-3.31, -2.65, -2.38]}}, "other_routes_in_r²SCAN": ["Its top lies 0.12 eV over the given one's.", "Its top lies 0.11 eV over the given one's."], "run_times": ["r²SCAN relaxation in our DFT code (280 atoms): 40 s on 16 vCPUs (AMD EPYC).", "r²SCAN single point with a search for lower states in our DFT code, 6 runs (279 to 281 atoms): 90 to 1,242 s each on 16 vCPUs (AMD EPYC, Intel Xeon, Intel Xeon 6975P-C).", "sketches of the reaction's routes from a model of springs: 4 s on 2 vCPUs (AMD EPYC).", "searches for saddles and their ends with a learned potential, and not DFT (281 atoms): 73 s on one shared H100.", "r²SCAN single point in our DFT code, 3 runs (281 atoms): 63 to 136 s each on 16 vCPUs (AMD EPYC, Intel Xeon).", "r²SCAN relaxation of a reaction's end in our DFT code, 8 runs (279 to 281 atoms): 65 to 221 s each on 16 vCPUs (AMD EPYC, AMD EPYC 9755, Intel Xeon).", "r²SCAN elastic band in our DFT code, 3 runs (281 atoms): 1,764 to 3,508 s each on 16 vCPUs (AMD EPYC, Intel Xeon).", "HSE06 relaxation in our DFT code (280 atoms): 263 s on 16 vCPUs (AMD EPYC).", "HSE06 single point with a search for lower states in our DFT code, 2 runs (279 to 280 atoms): 27 to 31 s each on one H200.", "HSE06 relaxation of a reaction's end in our DFT code, 2 runs (281 atoms): 653 to 695 s each on 16 vCPUs (Intel Xeon).", "HSE06 elastic band in our DFT code (281 atoms): 4,938 s on 32 vCPUs (AMD EPYC).", "HSE06 single point with a search for lower states in our DFT code, 4 runs (280 to 281 atoms): 30 to 52 s each on one H100.", "HSE06 relaxation of a reaction's end in our DFT code (279 atoms): 16 s on one H200.", "HSE06 relaxation of a reaction's end in our DFT code (280 atoms): 22 s on one H100.", "HISS single point with a search for lower states in our DFT code, 4 runs (280 to 281 atoms): 45 to 88 s each on one H100.", "HISS single point with a search for lower states in our DFT code, 2 runs (279 to 280 atoms): 42 to 70 s each on one H200.", "RPBE single point with a search for lower states in our DFT code, 6 runs (279 to 281 atoms): 58 to 1,063 s each on 16 vCPUs (AMD EPYC, Intel Xeon).", "r²SCAN+rVV10 single point with a search for lower states in our DFT code, 6 runs (279 to 281 atoms): 124 to 385 s each on 16 vCPUs (AMD EPYC, Intel Xeon).", "LC-ωPBE single point with a search for lower states in our DFT code, 4 runs (280 to 281 atoms): 67 to 121 s each on one H100.", "LC-ωPBE single point with a search for lower states in our DFT code, 2 runs (279 to 280 atoms): 58 to 70 s each on one H200.", "r²SCAN displacements of hydrogen in our DFT code, 3 runs (281 atoms): 272 to 426 s each on 16 vCPUs (AMD EPYC, Intel Xeon 6975P-C)."]}